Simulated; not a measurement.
{"material": "amorphous Nb₀.₇Y₀.₃O₂.₂ on InGaAs₂", "family": "amorphous insulators on silicon, germanium and other cubic channels", "design": {"channel": "InGaAs2", "host": "Nb", "guest": "Y", "share": 0.3, "nitrogen": 0}, "what": "one cell of amorphous Nb₀.₇Y₀.₃O₂.₂", "formula": "Nb21Y9O66", "method": "Quenched from the melt with the learned potential PET-MAD, which also gave the vibrations, and relaxed with its cell in r²SCAN (our DFT code). The gap with vibrations is from one snapshot, so its difference from the gap at rest is noisy. A gap is at Γ. It passes over one filled level for every 20 anions, and up to as many empty ones that are spread over fewer than ten atoms. Our DFT code is version 0.2.0, and VASP is version 6.6.1, in our patched build r10. PET-MAD gives forces in two ways, as the gradient of its energy and by a quicker direct prediction, which needn't agree with it. This cell was quenched with the gradient, and the glasses in the method's own check against measurements with the direct forces. The optical permittivity is from r²SCAN in VASP.", "check_against_measurements": {"summary": "This method failed its check, against internal photoemission from one group on 12 channels and photoemission from seven groups on silicon. Between channels, a change in the insulator's conduction edge over the channel's valence edge was 0.68 eV off (root mean square), where 0.5 was allowed and predicting no change gives 0.70. A change of insulator was 0.69 eV off for electrons, against 0.64, and 0.87 for holes, against 0.92. Without silica, both were about twice as far off as predicting no change. Against internal photoemission, the conduction edges of insulators other than silica lay 0.5 eV too low on silicon, on average, and 0.5 eV too high on germanium. Barriers for holes were 0.7 eV too high on average, and Al₂O₃'s and HfO₂'s on silicon 0.9 to 2.3 eV too high. Nine of the alloy channels weren't compared, SiGe among them. The channel's gap, which the barrier for electrons subtracts, is unchecked, as are the density, the permittivity and the bonds.", "properties": {}}, "caveats": ["By our own rule, a cell is partly crystallised if its cations' strongest Bragg peak is over half a perfect crystal's. Glassy ones have 0.15 to 0.4 of it, and some lie between.", "The hybrid's gaps of these glasses can miss those of real films by about 2 eV either way. Silica's is 9.9 eV against a measured 8.9 (Afanas'ev and Stesmans, 2000)."], "quench_ps": 13.8, "partly_crystallised": false, "density_g_cm3": 4.447, "optical_permittivity_zz": 4.137, "gap_ev": {"r2scan": 3.575, "hse06": 4.619, "dielectric_dependent_pbe0": 5.311, "dielectric_dependent_pbe0_with_vibrations": 4.986}, "cations": {"Nb": {"anions_around": 5.571, "median_bond_angstrom": 1.945}, "Y": {"anions_around": 7.222, "median_bond_angstrom": 2.343}}, "largest_force_left_ev_angstrom": 0.054, "structure_from_learned_potential": {"lattice_angstrom": [[11.279, 0.0, 0.0], [0.0, 11.279, 0.0], [0.0, 0.0, 11.279]], "sites_fractional": [["Y", 0.1925, 0.696, 0.1158], ["Nb", 0.418, 0.0882, 0.7725], ["O", 0.3931, 0.6875, 0.3695], ["Nb", 0.4572, 0.3414, 0.4513], ["O", 0.2794, 0.8502, 0.2263], ["O", 0.8993, 0.2757, 0.5725], ["O", 0.5811, 0.5542, 0.727], ["Nb", 0.3974, 0.8574, 0.3568], ["O", 0.5519, 0.0028, 0.0437], ["O", 0.4773, 0.9721, 0.252], ["O", 0.5401, 0.7578, 0.0262], ["O", 0.0384, 0.7843, 0.2125], ["Nb", 0.6243, 0.8772, 0.1252], ["O", 0.9851, 0.9378, 0.4946], ["O", 0.9421, 0.7112, 0.9135], ["O", 0.8779, 0.8424, 0.7168], ["O", 0.9775, 0.9542, 0.9426], ["O", 0.126, 0.4943, 0.0364], ["O", 0.9736, 0.5155, 0.4363], ["O", 0.2321, 0.0959, 0.2376], ["Nb", 0.8755, 0.1899, 0.2129], ["O", 0.903, 0.4548, 0.0055], ["Y", 0.6876, 0.1259, 0.9514], ["O", 0.5138, 0.1803, 0.8671], ["Nb", 0.8585, 0.8487, 0.8847], ["O", 0.1788, 0.8233, 0.733], ["Y", 0.0204, 0.5382, 0.8675], ["O", 0.2967, 0.2671, 0.4282], ["O", 0.7134, 0.9019, 0.2759], ["O", 0.361, 0.5947, 0.1423], ["Nb", 0.9893, 0.6621, 0.3185], ["Y", 0.3391, 0.0009, 0.0907], ["Y", 0.6416, 0.0543, 0.3756], ["Nb", 0.3036, 0.4572, 0.9511], ["O", 0.7163, 0.2574, 0.7754], ["O", 0.0766, 0.3341, 0.2793], ["O", 0.5151, 0.016, 0.6699], ["Nb", 0.7418, 0.4612, 0.0765], ["O", 0.362, 0.9691, 0.8684], ["O", 0.6227, 0.5281, 0.1739], ["O", 0.2932, 0.1763, 0.6935], ["Nb", 0.876, 0.241, 0.7507], ["Nb", 0.9149, 0.0848, 0.523], ["Y", 0.6798, 0.9019, 0.6743], ["O", 0.0716, 0.1249, 0.4232], ["O", 0.7417, 0.9882, 0.8358], ["O", 0.7608, 0.8596, 0.0401], ["Nb", 0.9732, 0.4476, 0.5806], ["O", 0.5905, 0.4062, 0.5317], ["O", 0.8376, 0.727, 0.3763], ["O", 0.4597, 0.5317, 0.9371], ["O", 0.2844, 0.9241, 0.448], ["O", 0.3826, 0.3652, 0.8179], ["Y", 0.1156, 0.9264, 0.3345], ["Y", 0.5739, 0.3875, 0.8463], ["O", 0.4472, 0.4347, 0.3178], ["O", 0.6886, 0.7621, 0.828], ["O", 0.6881, 0.7308, 0.5672], ["O", 0.3191, 0.3449, 0.0546], ["O", 0.4354, 0.7449, 0.7999], ["O", 0.3665, 0.4131, 0.587], ["Nb", 0.6561, 0.5572, 0.5793], ["O", 0.2378, 0.8535, 0.0054], ["Nb", 0.4788, 0.5884, 0.2517], ["Nb", 0.1756, 0.2148, 0.3352], ["O", 0.7573, 0.0227, 0.5369], ["O", 0.832, 0.3514, 0.2028], ["O", 0.6689, 0.3268, 0.0144], ["O", 0.5593, 0.8819, 0.4521], ["O", 0.6885, 0.5464, 0.9403], ["O", 0.9413, 0.3901, 0.7663], ["O", 0.123, 0.3628, 0.5958], ["O", 0.8923, 0.5617, 0.1956], ["O", 0.8024, 0.5034, 0.6064], ["O", 0.5274, 0.2008, 0.4173], ["Nb", 0.565, 0.6721, 0.8869], ["Nb", 0.0084, 0.4417, 0.1512], ["Nb", 0.0307, 0.0999, 0.0143], ["O", 0.999, 0.2563, 0.0918], ["O", 0.5681, 0.7473, 0.2459], ["O", 0.9079, 0.1746, 0.9039], ["O", 0.6154, 0.6011, 0.4063], ["O", 0.0841, 0.739, 0.4337], ["O", 0.1802, 0.4227, 0.8204], ["O", 0.8345, 0.1484, 0.3694], ["Nb", 0.282, 0.7962, 0.8532], ["Nb", 0.2617, 0.3425, 0.6901], ["O", 0.9912, 0.053, 0.176], ["Nb", 0.6761, 0.7609, 0.3908], ["O", 0.7488, 0.1228, 0.1425], ["Y", 0.0305, 0.7809, 0.6169], ["O", 0.0225, 0.5869, 0.6673], ["O", 0.2317, 0.6453, 0.9126], ["O", 0.1871, 0.102, 0.9918], ["O", 0.9479, 0.0931, 0.6839], ["O", 0.1071, 0.5603, 0.2441]]}, "structure_after_r2scan": {"lattice_angstrom": [[11.099, 0.076, -0.166], [0.076, 11.176, -0.063], [-0.166, -0.063, 11.465]], "sites_fractional": [["Y", 0.1948, 0.6973, 0.1218], ["Nb", 0.4061, 0.0669, 0.7676], ["O", 0.4056, 0.6878, 0.3682], ["Nb", 0.4638, 0.3317, 0.4634], ["O", 0.2878, 0.8537, 0.2286], ["O", 0.9111, 0.2828, 0.5743], ["O", 0.5728, 0.5612, 0.7108], ["Nb", 0.4142, 0.8569, 0.3526], ["O", 0.5341, 0.0029, 0.0389], ["O", 0.4927, 0.9695, 0.243], ["O", 0.5499, 0.7524, 0.0183], ["O", 0.0488, 0.7841, 0.2275], ["Nb", 0.6178, 0.877, 0.1189], ["O", 0.9915, 0.9416, 0.4952], ["O", 0.9232, 0.716, 0.9141], ["O", 0.8721, 0.8442, 0.7106], ["O", 0.9734, 0.9606, 0.9343], ["O", 0.1206, 0.4988, 0.0467], ["O", 0.9903, 0.5199, 0.4513], ["O", 0.2324, 0.102, 0.2453], ["Nb", 0.8747, 0.1994, 0.2112], ["O", 0.8933, 0.471, 0.0117], ["Y", 0.6791, 0.1089, 0.9549], ["O", 0.5224, 0.1599, 0.8366], ["Nb", 0.8493, 0.8579, 0.8732], ["O", 0.1616, 0.8292, 0.7408], ["Y", 0.0182, 0.5448, 0.875], ["O", 0.2907, 0.2971, 0.4265], ["O", 0.7273, 0.8921, 0.2645], ["O", 0.3646, 0.5891, 0.1398], ["Nb", 0.0112, 0.659, 0.332], ["Y", 0.3315, 0.0051, 0.0925], ["Y", 0.6582, 0.0598, 0.3521], ["Nb", 0.302, 0.4545, 0.9697], ["O", 0.711, 0.2721, 0.7434], ["O", 0.0466, 0.3234, 0.2835], ["O", 0.4845, 0.9802, 0.6612], ["Nb", 0.727, 0.4485, 0.0545], ["O", 0.3546, 0.9619, 0.8771], ["O", 0.616, 0.5191, 0.1576], ["O", 0.2653, 0.1575, 0.7091], ["Nb", 0.8707, 0.244, 0.7498], ["Nb", 0.922, 0.091, 0.5236], ["Y", 0.674, 0.9104, 0.6539], ["O", 0.087, 0.1282, 0.4357], ["O", 0.735, 0.9987, 0.8141], ["O", 0.7491, 0.8985, 0.0246], ["Nb", 0.9821, 0.4492, 0.5916], ["O", 0.6014, 0.4094, 0.5225], ["O", 0.8591, 0.7317, 0.3964], ["O", 0.4511, 0.5276, 0.921], ["O", 0.3078, 0.9293, 0.4465], ["O", 0.3718, 0.3311, 0.855], ["Y", 0.1307, 0.9262, 0.3485], ["Y", 0.5561, 0.3795, 0.8147], ["O", 0.4556, 0.4345, 0.3316], ["O", 0.6753, 0.7706, 0.8163], ["O", 0.693, 0.734, 0.5583], ["O", 0.3204, 0.3499, 0.0793], ["O", 0.4154, 0.7382, 0.8034], ["O", 0.4074, 0.3546, 0.6315], ["Nb", 0.6617, 0.5634, 0.5734], ["O", 0.2281, 0.8551, 0.0131], ["Nb", 0.4862, 0.5785, 0.2529], ["Nb", 0.1728, 0.2221, 0.3396], ["O", 0.7604, 0.0345, 0.526], ["O", 0.8169, 0.359, 0.189], ["O", 0.6577, 0.3147, 0.9869], ["O", 0.5792, 0.8867, 0.4403], ["O", 0.6801, 0.5398, 0.9203], ["O", 0.9459, 0.3896, 0.7728], ["O", 0.1411, 0.3732, 0.6087], ["O", 0.9015, 0.5675, 0.2149], ["O", 0.8094, 0.511, 0.6132], ["O", 0.5275, 0.1896, 0.4236], ["Nb", 0.5605, 0.6699, 0.8729], ["Nb", 0.0028, 0.4464, 0.1566], ["Nb", 0.0227, 0.1071, 0.0099], ["O", 0.9905, 0.2664, 0.0851], ["O", 0.5745, 0.743, 0.24], ["O", 0.8901, 0.179, 0.9037], ["O", 0.6349, 0.5977, 0.3956], ["O", 0.1092, 0.7424, 0.4441], ["O", 0.1803, 0.4203, 0.8355], ["O", 0.8496, 0.1596, 0.3674], ["Nb", 0.266, 0.796, 0.8606], ["Nb", 0.264, 0.3257, 0.7157], ["O", 0.9836, 0.0614, 0.1668], ["Nb", 0.6931, 0.7601, 0.381], ["O", 0.7336, 0.1292, 0.1598], ["Y", 0.0237, 0.7763, 0.6138], ["O", 0.028, 0.5896, 0.6819], ["O", 0.2171, 0.6457, 0.9207], ["O", 0.1819, 0.111, 0.9935], ["O", 0.9477, 0.0961, 0.6844], ["O", 0.1214, 0.5518, 0.2563]]}, "run_times": ["r²SCAN and HSE06 on the channel's crystal in our DFT code (8 atoms): 279 s on 16 vCPUs (AMD EPYC).", "melt and quench of the insulator on the channel with PET-MAD, 10 runs (228 atoms): 1,077 to 1,398 s each on 16 vCPUs (AMD EPYC).", "r²SCAN relaxation of the stack in our DFT code, 10 runs (228 atoms): 304 to 681 s each on 16 vCPUs (AMD EPYC, Intel Xeon).", "melt, quench and vibrations of the glass with PET-MAD, on its energy's gradient, 6 runs (96 atoms): 3,124 to 3,874 s each on 4 vCPUs (AMD EPYC).", "r²SCAN relaxation of the glass in our DFT code, 6 runs (96 atoms): 158 to 587 s each on 16 vCPUs (AMD EPYC).", "levels of the glass in our DFT code, once with HSE06 and twice with dielectric-dependent PBE0, 6 runs (96 atoms): 201 to 412 s each on 16 vCPUs (AMD EPYC, Intel Xeon)."]}